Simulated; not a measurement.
{"film": "amorphous InGaZnO₄ of low density (5.53 g/cm³)", "defect": "one H in an oxygen vacancy", "method": "Plane-wave PAW DFT in VASP 6.6.1, with the potentials In_d, Ga_d_GW, Zn, O and H, at 450 eV, in a periodic amorphous cell of about 72 metal atoms, made self-consistent at the one k-point (¼, ¼, ¼). Each run begins with a rough one in PBEsol, which in a charged cell gives a BRMIX warning, as it starts from neutral atoms. Every run is a single point at a structure that r²SCAN relaxed in our DFT code, in a cell that a learned potential had quenched. A defect's structure is a minimum from a search about one site. It needn't be the lowest there, nor its charge the stable one. The cell has one defect for about 100 O, and a uniform background cancels any charge. Its O are matched to the perfect film's by the least movement, which also names any vacant site, and a distance from the defect is from the nearest of that site and its H. r²SCAN and LAK are meta-GGAs, and HSE06 is a screened hybrid. A shift is a core electron's binding energy, as XPS sees it, less its element's mean in the perfect cell. An initial-state shift has no hole, and is that of the depth of r²SCAN's 1s level, for the metals too. A shift with the hole comes from the cost in total energy of taking an electron from one atom's O 1s, In 3d, Ga 2p or Zn 2p shell and out of the cell, while the valence electrons relax, without spin, and the atoms and the other core electrons are held. That cost less the 1s level's depth is set against its mean over eight O, or two atoms of that metal, drawn at random from the perfect cell, and the difference is added to the initial-state shift. A defect's cell is aligned with the perfect one on the levels of the half of the atoms that lie furthest from the defect. The atoms described are any hydroxyl's O, the nearest metal to any H on metal and, where electrons are trapped, the nearby metal or pair of metals whose spheres gain most s electrons in r²SCAN. Beside an H, those must also match the metals that hold the electrons in our DFT code. If that leaves no O or no metal, the most changed one is added, which is that within 4 Å whose 1s level the defect moves most, up or down. In, Ga and Zn count as bonded to O within 2.65, 2.35 and 2.5 Å, and to H within 2.45, 2.2 and 2.25, and H to O within 1.3.", "film's_making": "The film is modelled by 8 cubic, periodic and stoichiometric cells of 168 atoms, with no surface and no hydrogen of their own. A learned potential cooled each from a melt, at 10 K/ps from 1,900 to 700 K, in a swollen box that it then released, which left it less dense, with wider voids. r²SCAN relaxed the cells to zero pressure, though a cube keeps a shear stress of about 1 GPa, and aged them: it put a vacancy (neutral, and +2) or a proton at each O, or a hydride beside each metal atom, relaxed, undid that and relaxed again, and kept any form that was over 0.04 eV lower with no O–O or metal–metal bond. A wider search can still find lower ones. A sputtered or ALD film isn't made so, and its structure may differ.", "known_errors": "An initial-state shift can have the wrong sign beside a defect: in our first 450 or so defects, r²SCAN's hole added 0.4 to 1.0 eV at a hydroxyl, and took 0.3 to 1.0 eV from a metal with trapped electrons, 0.2 ± 0.1 from a hydride's metal and 0.1 ± 0.2 from an O beside a vacancy. Beside a charged defect that was alone, with no free carriers, the shifts would be roughly 0.2 eV higher for each positive charge and lower for each negative one, which can be 100% of them, and that isn't added. The few drawn atoms leave the zero of the shifts with a hole unsure by about 0.04 eV, or 8% of a shift of 0.5 eV. In five defects' cells, a cutoff of 600 eV or four k-points moved r²SCAN's shifts by at most 0.01 eV, or 2% of their mean size. Between gases, such shifts were within about 5% of those of PySCF with all electrons, though each metal had only two or three gases. No larger cell was tried, and no second code has repeated a film.", "lab_check": "Against hydroxyls' measured O 1s shifts in eight crystalline hydroxides and oxyhydroxides, r²SCAN's were 14% (0.16 eV) off on average, mostly too small, which passes our bar of 25%. LAK's and HSE06's were 12% off. In amorphous InGaZnO₄, ZnGa₂O₄ and ZnAl₂O₄, seven separations of O 1s from a metal's line, less the same in that metal's own oxide, were 92% (0.23 eV) off in r²SCAN, which misses that bar, though the sources themselves scatter by 0.1 to 0.3 eV. The shifts of metal–metal bonds in GaSe and InSe had the right sign and were 33% too small, but are too few for a test. No shift at a vacancy or a hydride was checked.", "series": "XPS shifts: single H atoms in oxygen vacancies in amorphous InGaZnO₄ of low density (5.53 g/cm³)", "cell": {"name": "cell 8, site 88", "atoms_with_no_defect": "In24 Ga24 Zn24 O96", "side_Å": 13.19, "film's_density_g/cm³": 5.53}, "charge": "+1", "hydrogen_is": "H on metal", "metals_about_the_vacant_site_in_the_perfect_film": "InGa2", "atoms_within_4_Å_of_the_defect_or_described_below,_by_their_numbers_in_this_cell,_xyz_in_Å": "the vacant site: 0.15 0.22 0.00; H 167: 0.00 0.00 0.00; Ga 33: -1.53 0.60 0.50; Ga 38: 0.73 -1.13 -1.08; In 9: 1.21 1.91 0.90; O 155: 1.50 2.10 -1.11; O 79: -1.80 -0.60 1.83; O 77: 1.27 0.56 2.40; O 104: -0.99 2.25 1.37; O 129: -0.17 -0.80 -2.61; O 88: 2.49 -0.74 -1.11; O 140: -2.57 0.56 -0.92; O 154: 0.86 -2.78 -0.36; Zn 62: -2.07 -0.46 -2.51; In 10: -0.34 -0.51 3.32; In 17: 2.91 1.02 -2.23; O 86: -1.03 3.39 -1.37; Ga 47: 0.67 3.55 -1.97", "atoms": [{"line": "O 1s of atom 104", "is": "the most changed O within 4 Å", "neighbours_(and_how_many_O_each_metal_has)": "Ga at 1.94 Å (3 O), Ga at 1.94 Å (4 O), Zn at 2.17 Å (4 O), In at 2.27 Å (4 O)", "from_the_defect_Å": 2.7, "in_the_perfect_film": "Ga at 1.90 Å (4 O), Ga at 1.97 Å (4 O), Zn at 2.09 Å (4 O), In at 2.36 Å (5 O)", "moved_from_there_Å": 0.08, "initial-state_shift_in_r²SCAN_eV": 1.59, "of_which_the_change_from_the_perfect_film_eV": 0.44, "shift_with_the_hole_eV": {"r²SCAN": 1.38, "LAK": 1.42, "HSE06": 1.46}}, {"line": "Ga 2p of atom 33", "is": "the nearest metal to an H on metal", "neighbours": "O at 1.76, 1.82 and 1.94 Å; H at 1.72 Å; nearest metal Zn at 3.03 Å", "from_the_defect_Å": 1.72, "in_the_perfect_film": "O at 1.78, 1.82, 1.84 and 1.97 Å; nearest metal In at 3.03 Å", "moved_from_there_Å": 0.06, "initial-state_shift_in_r²SCAN_eV": 0.93, "of_which_the_change_from_the_perfect_film_eV": 0.84, "shift_with_the_hole_eV": {"r²SCAN": 0.69, "LAK": 0.72, "HSE06": 0.74}}], "other_atoms_within_4_Å": {"columns": "the atom (and its neighbours), its distance from the defect in Å, its initial-state shift in r²SCAN, and the change in that from the perfect film, in eV", "rows": ["Ga 38 (3 O and 1 H, was 4 O) 1.72 0.40 0.77", "In 9 (4 O and 1 H, was 5 O) 2.18 0.94 0.54", "O 155 (In2Ga, was In2Ga2) 2.57 0.38 0.05", "O 79 (In2Ga) 2.64 0.67 0.28", "O 77 (In2Zn) 2.67 0.34 0.41", "O 129 (InGaZn) 2.73 0.15 0.30", "O 88 (In2Ga) 2.77 -0.02 0.22", "O 140 (GaZn2) 2.79 0.15 0.26", "O 154 (Ga2Zn) 2.94 0.36 0.22", "Zn 62 (4 O) 3.29 0.01 0.04", "In 10 (5 O) 3.37 0.52 0.12", "In 17 (5 O) 3.64 -0.28 0.01", "O 86 (GaZn2) 3.65 -0.25 -0.07", "Ga 47 (4 O) 3.90 -0.25 0.00"]}, "initial-state_shifts_in_r²SCAN_of_the_cell's_95_O": {"mean_change_from_the_perfect_film_of_the_9_within_4_Å_eV": 0.23, "greatest_eV": {"here": 1.59, "at_the_same_sites_in_the_perfect_film": 1.15}, "number_over_+0.8_eV": {"here": 2, "at_the_same_sites_in_the_perfect_film": 2}}, "rough_addition_to_the_shifts_beside_the_defect_if_it_were_alone,_with_no_background_or_free_carriers,_as_a_point_charge_in_the_film's_calculated_static_permittivity_eV": 0.23, "mean_seconds_for_one_hole_on_16_vCPUs,_with_the_last_two_starting_from_r²SCAN's_orbitals": {"the start in PBEsol": 292, "r²SCAN": 544, "LAK": 611, "HSE06": 2748}, "run_times": ["r²SCAN ground state, with core levels and field gradients, in VASP, 2 runs (168 atoms): 626 to 925 s each on 16 vCPUs (AMD EPYC, Intel Xeon).", "single points with a core hole in r²SCAN, then LAK, then HSE06, in VASP, 2 runs (168 atoms): 3,717 to 4,678 s each on 16 vCPUs (AMD EPYC, Intel Xeon).", "LAK ground state, with core levels and field gradients, in VASP (168 atoms): 856 s on 16 vCPUs (AMD EPYC).", "HSE06 ground state, with core levels and field gradients, in VASP (168 atoms): 3,053 s on 16 vCPUs (AMD EPYC)."]}